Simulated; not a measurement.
{"step": "AlH2(Cp)* → AlH(Cp)* + H*", "abbreviations": {"Cp": "cyclopentadienyl, C5H5"}, "face": "Ni₂Al₃(10-11)", "about": "Part of a network of reactions for the thermal atomic layer deposition of Ni2Al3 on itself. The slab was cut from the crystal at rev-vdW-DF2's lattice (a = 4.023, c = 4.895 Å), and is 8.5 Å thick, with its lowest 56% of atoms held and Al outermost. In rev-vdW-DF2 it had the lowest surface energy of 27 endings of 9 low-index faces that aren't polar, each in its smallest cell, at chemical potentials midway between those of the film's equilibria with its two neighbouring solids. In rev-vdW-DF2's tests of this slab with Cl, CO and an adatom, a finer k-mesh than the energies' moved an energy of adsorption by up to 0.01 eV (0.9%), a wider cell (where the site was the same) by 0.01 eV (0.9%), and more held layers by 0.04 eV (2.9%), where the percentages are of those energies' mean size.", "method": "Plane-wave PAW DFT in our DFT code. rev-vdW-DF2 made the structures and vibrations, from starts that learned potentials proposed, and r²SCAN+rVV10, optB88-vdW and RPBE are single points on those structures. optB88-vdW is close kin to rev-vdW-DF2, so their agreement shows little, and RPBE has no dispersion, so it binds large fragments too weakly. A star marks what is adsorbed. Each fragment is alone in its cell on a clean face, where a film that grows is crowded and rough. Energies are electronic, with no zero-point energy unless they say so. The slab is Al60Ni30, with its lowest 50 atoms held, in a cell of 1.21 nm² by 27.5 Å, with a dipole correction. Its k-mesh is 2×2 shifted for structures and 3×3 for energies, which are extrapolated from a Gaussian smearing of 0.2 eV. Each energy had a search for lower electronic states. rev-vdW-DF2's also tested for a magnet, and the other methods have spin only where it found one. Wavenumbers are with the slab held still, so by the reduced mass the stretch of a bond to one of its atoms is too low, by up to about half where that atom is much the lighter. Reactants and products are each at their lowest found, and apart, from runs that aren't among those timed here. Free molecules and solids were relaxed in rev-vdW-DF2 too, in cells and meshes of their own, and each method has one cutoff for them and the slab. Atoms count as bonded within 1.22 times the sum of their covalent radii plus 0.1 Å, and hollows of different stacking aren't told apart.", "search": "The learned potential PET-MAD began 18 scans and 40 guesses with the bonds half made, and refined the lowest, which it also tried at 24 other places. Another learned potential climbed from 32 copies of the lowest tops. DFT tried 3 of the lowest paths, and a lower one may exist. Moves between sites and conformers are taken to be faster than the step. One calculator jumped between all these structures, which is the likely cause of any warning on its trajectory's energy.", "known_errors": ["Against 15 barriers of small molecules on Ru, Rh, Ir and NiAl, derived from measurements (three are those of functionals that match molecular beams, one of them RPBE), the mean absolute error was 0.41 eV (46% of the mean size) in rev-vdW-DF2, 0.50 (55%) in r²SCAN+rVV10, 0.35 (39%) in optB88-vdW and 0.16 (18%) in RPBE. On average rev-vdW-DF2 put the 7 from the gas 0.56 eV (77%) too low, the 5 splittings on the surface 0.29 eV (31%) too low and the 3 recombinations 0.28 eV (22%) too high. In rev-vdW-DF2, 29 differences between them of over 0.2 eV (0.87 on average) were 58% off, and 86% had the right sign. So rev-vdW-DF2 missed our pass mark (0.2 eV and 25%, with differences under 50% off and 85% right in sign). RPBE met it. Trends between faces are barely tested. No measured case had a halogen, a precursor or a large ligand, or was on Mo or a silicide.", "In all 26 whole reactions that were checked against tabulated enthalpies (of metal halides, carbonyls and RuO₄), all four methods put the way from the gaseous precursor to the film too far uphill, by a mean 1.6 to 1.9 eV a molecule (47% to 57% of the mean size). Their spread doesn't show this error, and how it's shared among the steps is unknown.", "A random 162 steps were searched again on PET-MAD alone, about three times as hard and from another seed. In rev-vdW-DF2 its top was over 0.1 eV lower (about 14% of a typical barrier) in 24, and that much higher in 11. Only 10 of the lower ones were converged saddles that lead to the products, and those were at most 0.5 eV lower.", "As a test of the program alone, VASP made r²SCAN+rVV10 single points on the same structures for 1099 steps of smaller fragments without spin. Its barriers differed from our DFT code's by a mean 0.004 eV (0.6% of their mean size), and by at most 0.03."], "outcome": "The top is a saddle that was converged on DFT's forces, with a negative curvature along its mode. DFT relaxations from its two sides gave the structures before and after it. Those could stop at 0.05 eV/Å, so either may be a shelf and no true minimum.", "top_above_the_reactants_eV": {"r²SCAN+rVV10": 0.71, "optB88-vdW": 0.53, "RPBE": -0.15}, "top_above_the_free_molecule_eV": {"rev-vdW-DF2": -1.81, "r²SCAN+rVV10": -1.94, "optB88-vdW": -1.84, "RPBE": -1.22, "range": "0.72 eV, 42% of their mean size (0.13 eV without RPBE)", "signs": "agree"}, "reaction_energy_eV": {"rev-vdW-DF2": -0.02, "r²SCAN+rVV10": 0.08, "optB88-vdW": -0.07, "RPBE": -0.33, "range": "0.41 eV, 328% of their mean size (0.15 eV without RPBE)", "signs": "differ"}, "rates": {"about": "By transition-state theory, at kT/h over the highest in free energy of the top and the two sides, with no tunnelling, diffusion or count of equivalent paths. Where two fragments meet, a constant is per site, and is to be multiplied by both coverages. The adsorbate's atoms vibrate harmonically on a rigid slab, with imaginary modes and those under 50 cm⁻¹ raised to that, which understates the entropy of what is loosely bound.", "°C": [200, 300, 400], "forward": {"rev-vdW-DF2_zero_point_change_to_the_top_eV": 0.01, "rev-vdW-DF2_prefactor_over_the_top_at_300_°C_per_s": "1.5e+15", "log10_rate_constant_per_s": {"rev-vdW-DF2": [8.9, 10.1, 11.0], "r²SCAN+rVV10": [7.3, 8.8, 9.9], "optB88-vdW": [9.3, 10.4, 11.2], "RPBE": [13.0, 13.1, 13.1], "range": [5.7, 4.3, 3.2], "range_without_RPBE": [2.0, 1.6, 1.3]}}, "backward": {"rev-vdW-DF2_zero_point_change_to_the_top_eV": 0.04, "rev-vdW-DF2_prefactor_over_the_top_at_300_°C_per_s": "1.1e+14", "log10_rate_constant_per_s": {"rev-vdW-DF2": [7.4, 8.6, 9.5], "r²SCAN+rVV10": [6.9, 8.2, 9.1], "optB88-vdW": [7.2, 8.5, 9.3], "RPBE": [8.2, 8.8, 9.3], "range": [1.3, 0.6, 0.4], "range_without_RPBE": [0.5, 0.4, 0.4]}}, "from_the_gas": {"about": "Of an ideal gas that is trapped at every collision, and then either leaves or takes this step, on 15 sites a nm².", "collisions_per_site_and_s_at_10_Pa": [8300.0, 7600.0, 7000.0], "log10_chance_per_collision": {"rev-vdW-DF2": [0.0, 0.0, 0.0], "r²SCAN+rVV10": [0.0, 0.0, 0.0], "optB88-vdW": [0.0, 0.0, 0.0], "RPBE": [0.0, 0.0, 0.0], "range": [0.0, 0.0, 0.0], "range_without_RPBE": [0.0, 0.0, 0.0]}}}, "in_rev-vdW-DF2": {"apart": {"AlH2(Cp)*": "Al to 4 Al and 1 Ni; C to 1 Al (×4); H to 1 Al (×2)", "AlH(Cp)*": "Al to 4 Al; C to 1 Al (×2); H to 1 Al", "H*": "H to 1 Al"}, "along_the_path": {"before": {"eV_against_the_top_on_the_structures_mesh": -0.09, "parting_Al1–H12_Å": 1.86, "bonded": "Al to 2 Al; H to 1 Al (×2)"}, "top": {"eV_against_the_top_on_the_structures_mesh": 0.0, "parting_Al1–H12_Å": 2.61, "bonded": "Al to 2 Al; H to 1 Al (×2)"}, "after": {"eV_against_the_top_on_the_structures_mesh": -0.07, "parting_Al1–H12_Å": 4.01, "bonded": "Al to 3 Al; H to 1 Al (×2)"}}, "at_the_top": {"bonds_to_the_slab_Å": {"Al1–Al(s)": [2.53, 3.14], "H12–Al(s)": [1.65], "H13–Al(s)": [1.71]}, "own_bonds_Å": {"Al1–C2": 2.29, "Al1–C4": 2.39, "C2–C4": 1.41, "Al1–C6": 2.34, "C4–C6": 1.42, "Al1–C8": 2.23, "C6–C8": 1.42, "Al1–C10": 2.19, "C2–C10": 1.43, "C8–C10": 1.43, "Al1–H13": 1.93}, "bader_charge_e": -1.27, "bader_charges_e": {"Al1": 1.02, "C2": -0.19, "C4": -0.15, "C6": -0.2, "C8": -0.23, "C10": -0.28}, "work_function_eV": {"clean": 3.87, "with_it": 3.62}, "largest_move_of_a_slab_atom_Å": 0.28, "wavenumbers_cm-1": "67i 32 38 42 98 162 199 225 380 437 453 480 587 588 776 782 800 808 836 840 873 880 1000 1003 1052 1054 1116 1245 1341 1346 1385 1417 1427 1564 3130 3134 3145 3149 3157", "structure_Å": "Al1 0.00 0.00 2.45; C2 -0.41 -1.22 4.34; H3 -1.07 -2.09 4.29; C4 1.00 -1.23 4.23; H5 1.61 -2.11 4.06; C6 1.46 0.11 4.27; H7 2.49 0.44 4.16; C8 0.33 0.96 4.44; H9 0.34 2.05 4.49; C10 -0.84 0.14 4.46; H11 -1.87 0.48 4.57; H12 -2.25 -1.19 1.87; H13 -0.48 1.76 1.83; Al(s) 0.41 -0.76 0.07; Al(s) -0.31 2.14 0.17; Al(s) -2.28 -1.34 0.22"}}, "notes": ["No barrier was sought between the gas and its adsorbed state.", "In RPBE the top lies below the reactants or the products, so the barrier is only the rise to the higher of those."], "notes_on_the_results": {"doubts": ["AlH2(Cp)* has a ring that lies on the slab, and holds its Al by only one carbon, so it's well on the way to splitting."]}, "run_times": ["a search for a fragment's poses with the learned potential PET-MAD (103 atoms): 738 s on 16 vCPUs (AMD EPYC).", "a search for a step's saddles with the learned potential PET-MAD (103 atoms): 616 s on 16 vCPUs (Intel Xeon).", "rev-vdW-DF2 search for a saddle and its ends in our DFT code, with the learned potential PET-MAD choosing the steps, 2 runs (103 atoms): 501 to 598 s each on 16 vCPUs (AMD EPYC, Intel Xeon).", "rev-vdW-DF2 relaxation of a slab in our DFT code (90 atoms): 31 s on 16 vCPUs (AMD EPYC).", "rev-vdW-DF2 single point on a slab in our DFT code, with a search for lower electronic states, 3 runs (90 to 103 atoms): 22 to 587 s each on 16 vCPUs (AMD EPYC, Intel Xeon).", "r²SCAN+rVV10 single point on a slab in our DFT code, with a search for lower electronic states, 2 runs (90 to 103 atoms): 209 to 271 s each on 16 vCPUs (Intel Xeon).", "optB88-vdW single point on a slab in our DFT code, with a search for lower electronic states, 2 runs (90 to 103 atoms): 70 to 123 s each on 16 vCPUs (Intel Xeon).", "RPBE single point on a slab in our DFT code, with a search for lower electronic states, 2 runs (90 to 103 atoms): 103 to 205 s each on 16 vCPUs (Intel Xeon).", "searches for saddles and their ends with a learned potential, and not DFT (103 atoms): 19 s on one shared H100.", "rev-vdW-DF2 force constants of an adsorbate by finite differences in our DFT code, 3 runs (103 atoms): 299 to 677 s each on 16 vCPUs (AMD EPYC, Intel Xeon)."]}